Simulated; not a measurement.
{"formula": "CeCuGe", "space_group": "P6_3/mmc", "property": "Raman spectrum", "method": {"name": "harmonic modes at Γ, from force constants by displacements in r²SCAN", "program": "The DFT code, with our own scripts for the modes and their symmetries", "known_error": "In our tests on 8 metals, half of 23 measured Raman lines were met within 2.1%, but three were 13 to 15% off."}, "notes": ["Only a few kinds of bond are examined in naming a mode's motion, so it may also stretch others.", "The lines' areas aren't calculated.", "Scattering by magnons is left out.", "The k-points can move a metal's low modes far: in our tests a denser mesh raised one by half in one metal, and made a large imaginary one real in another.", "The remaining notes are on the crystal's structure and ground state.", "r²SCAN leaves the 4f electron of trivalent Ce at the Fermi level, which can make an insulator a metal. A partly filled 4f shell has several states in r²SCAN, and a calculation can end in one that is up to 0.1 eV per atom above the lowest.", "r²SCAN can give a metal moments that are too large, or that the real one lacks, and can choose the wrong order."], "caution": "Some of these results are doubtful; see the notes after them.", "values": {"lines_allowed_by_symmetry": 2, "strongest_line_cm-1": null, "strongest_line_percent_of_area": null, "strongest_line_efficiency_1e-9_per_cm_per_sr": null, "total_efficiency_1e-9_per_cm_per_sr": null, "lines": [{"frequency_cm-1": 94, "symmetry": "E2g", "kinetic_energy_and_motion": "Cu 54%, Ge 46%"}, {"frequency_cm-1": 216, "symmetry": "E2g", "kinetic_energy_and_motion": "Ge 54%, Cu 46%; stretches Cu–Ge"}], "optical_modes_by_where_symmetry_allows_them": {"Raman": "2E2g", "infrared": "2A2u + 2E1u", "neither Raman nor infrared": "2B1g + B2u + E2u"}}, "structure": {"cell": {"a": 4.264, "c": 8.068}, "sites": [["Ce", "2a", 0, 0, 0], ["Cu", "2c", "1/3", "2/3", 0.25], ["Ge", "2d", "1/3", "2/3", 0.75]], "relaxed_in": "r²SCAN", "starting_structure": "a measured one from the Crystallography Open Database"}, "ground_state": {"method": "r²SCAN", "program": "dft", "energy_above_hull_meV_per_atom": 0, "magnetic_order": "ferromagnetic", "kind_of_order_is_decided_in_this_method": false}, "notes_on_the_results": {"notes": ["In r²SCAN the crystal has no gap, so any laser would be in resonance.", "Its harmonic spectrum, by frozen waves, isn't settled, since shifts of the atoms by about 0.003 Å changed the energy or the moments by more than harmonic forces allow. So its stability isn't known, and the same may have spoilt the numbers here.", "The remaining notes are on the crystal's structure and ground state.", "Learned potentials relaxed some other structures of this formula and put them higher, and DFT didn't calculate them, so one may still be lower.", "The magnetic order is undecided, since the lowest states are too close to rank with confidence."]}, "run_times": {"this_property": ["r²SCAN finite-difference Γ-point phonons with their ground state (6 atoms, 864 k-points, spin-polarised): 5.7 min on 16 vCPUs (Intel Xeon)."]}}